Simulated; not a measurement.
{"formula": "SnTe", "space_group": "Fm-3m", "property": "the electronic and static permittivities, Born charges and optical vibrations at Γ", "method": {"name": "the dielectric response, starting from the crystal as relaxed in HSE06", "program": "our DFT code", "run_in": "HSE06", "as_run": ["Our DFT code calculated the response to a field and the vibrations at Γ by perturbation theory in HSE06, for the relaxed crystal."], "by_quantity": ["birefringence: HSE06, of the electrons alone, at long wavelengths; in size", "refractive index: HSE06, of the electrons alone, at long wavelengths"], "in_general": "Perturbation theory gives the electronic permittivity and, except in most magnets, the Born charges. Where it can't take the ground state's functional, another stands in. Harmonic vibrations give the ions' part. Against measurements, r²SCAN's electronic permittivity was typically 5% off (HSE06's 2%), at worst 31% high or 66% low, and the top frequency 3%. Across 120 crystals, r²SCAN's static permittivity was typically 4% off below 20, and 21% above. Our DFT code gives the electrons' response and force constants. A repeat uses VASP. Our own scripts take slopes where runs give only forces or Berry phases, impose symmetry and sum rules, find the modes, and apply Gonze and Lee's formulas."}, "notes": ["Our DFT code calculated the response to a field and the vibrations at Γ by perturbation theory in HSE06, for the relaxed crystal."], "caution": "Some of these results are doubtful; see the notes after them.", "structure": {"cell": {"a": 6.355}, "sites": [["Sn", "4a", 0, 0, 0], ["Te", "4b", 0.5, 0.5, 0.5]], "relaxed_in": "HSE06", "starting_structure": "a measured one from the Crystallography Open Database"}, "values": {"electronic_permittivity": 43.78, "static_permittivity": null, "refractive_index": 6.616, "birefringence": 0, "lowest_optical_vibration_at_Γ_in_cm⁻¹": -49, "highest_vibration_at_Γ_without_the_longitudinal_shift_in_cm⁻¹": -49, "highest_vibration_at_Γ_with_the_longitudinal_shift_in_cm⁻¹": 116}, "notes_on_the_results": {"notes": ["Electronic permittivity ε∞, with the ions held: 43.78. Well below the gap and above the vibrations, the mean gives a refractive index of 6.616.", "Born charges in e, as means over directions: Sn +7.49, Te −7.49.", "The static permittivity is too unsure to count as a result. A vibration at Γ is imaginary, at 49i cm⁻¹, so in HSE06 the crystal would distort, unless zero-point motion or heat holds it. The ions' response holds only at a minimum. Moving the atoms along the vibration at 49i cm⁻¹ would lower the space group to I4mm, R3m or Imm2, or further, depending on how its components are combined. From the electrons and the real vibrations alone, the static permittivity would be 43.8.", "Optical vibrations at Γ, without the longitudinal shift, in cm⁻¹: 49i* (×3). Those marked * are infrared-active. With the field that a long polar wave brings, the highest frequency in any direction is 116 cm⁻¹."], "on_the_method": {"caveats": ["The static permittivity is too unsure to count as a result. A vibration at Γ is imaginary, at 49i cm⁻¹, so in HSE06 the crystal would distort, unless zero-point motion or heat holds it."]}}, "run_times": {"this_calculation": ["Our DFT code, HSE06 DFPT Γ-point phonons with their ground state (2 atoms, 9×9×9 k-mesh): 51 s on 32 vCPUs (AMD EPYC).", "Our DFT code, HSE06 single point (2 atoms, 5×5×5 k-mesh): 5 s on 16 vCPUs (Intel Xeon).", "Our DFT code, HSE06 DFPT permittivity and Born charges with their ground state (2 atoms, 5×5×5 k-mesh, 12×12×12 non-uniform k-mesh for the field's response in a reduced basis, 3×3×3 k-mesh for the exact exchange in that response): 2.2 min on 16 vCPUs (Intel Xeon).", "Together these used 63 vCPU-minutes."]}}